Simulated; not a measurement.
{"property": "core-level binding energies and their shifts (XPS)", "surface": "amorphous SiO₂ with 4.1 OH per nm²", "species": "What this step leaves on the surface.", "step": "Later ligand exchange, on amorphous SiO₂ with 4.1 OH per nm²: first HfBr₄ binds at O–H and loses Br as HBr; and in this step the grafted group loses Br as HBr to another O–H", "equation": "O–H* + O–HfBr₃* → (O)₂HfBr₂* + HBr", "notation": "A star marks what is bound to the surface. The atoms before a grafted atom count the surface's hydrogens that its ligands have taken, and it may be bonded to more.", "molecules": ["HfBr₄, hafnium tetrabromide", "HBr, hydrogen bromide"], "structure_from": "r²SCAN+rVV10 in our DFT code relaxed it, after a search with a learned potential. In that functional the step's energy is +0.82 eV, where a negative one is downhill. That doesn't show that the step occurs, and the product may have lower forms.", "series": ["Core levels after a step on several surfaces: first HfBr₄ binds at X–H and loses Br as HBr; and in this step the grafted group loses Br as HBr to another X–H, changing the surface", "Core levels after a step on amorphous SiO₂ with 4.1 OH per nm²: first MBr₄ binds at O–H and loses Br as HBr; and in this step the grafted group loses Br as HBr to another O–H, changing the central atom M", "Core levels after a step on amorphous SiO₂ with 4.1 OH per nm²: first HfL₄ binds at O–H and loses L as HL; and in this step the grafted group loses L as HL to another O–H, changing the ligand L"], "slab": "The slab was cut from a glass that the learned potential PET-MAD-S 1.6 quenched from the melt, and that r²SCAN+rVV10 relaxed to zero stress. Its lower part is held, and the cut bonds there are capped with H or OH. That potential chose which silanols to condense, and annealed the top, and r²SCAN+rVV10 then chose among several forms. Here its cell has 60 O, 29 Si, 10 H, Hf and 2 Br in all, on 1.45 nm², which makes 0.69 of the added species per nm². This is one patch of 1.5 nm² of one glass, whose sites differ from each other and from other patches'. It has strained small rings, and hollows about 5 Å deep. The clean face is metastable, as a rearranged form of a slab of 101 atoms lies about 1.6 eV lower in r²SCAN+rVV10.", "definition": "A binding energy is the energy that takes one electron out of that atom's core shell, with the other electrons relaxed and the nuclei held, as in the main line of an X-ray photoelectron spectrum (XPS). It counts from the clean face's vacuum level, with the substrate's own lines held where they are on the clean face, as spectra are aligned in practice. A measured spectrum counts from the sample's Fermi level, and so lies several eV lower, so it's the distances between the lines here, the substrate's included, that compare with one. A shift is this line less the other, so that a positive one is a higher binding energy. Its initial-state part is the change in the depth of the shell's Kohn–Sham level without a hole, and its final-state part is the rest, which is negative where the hole is better screened. Satellites, multiplets and vibrations are left out.", "method": "Plane-wave PAW DFT in VASP 6.6.1, in r²SCAN, HSE06 and PBEsol, all on that one structure, with a cutoff of 450 eV, real-space projectors, Gaussian smearing of 0.05 eV, the Γ point, and the Coulomb kernel cut off across the vacuum. The PAW files are O, Si_GW, H, Hf_sv_GW and Br_GW. Each energy is the difference of two self-consistent total energies, with and without the hole (ΔSCF). The hole is spherical and has no spin, and the rest of the core is frozen. The runs have no spin. The electron leaves the slab. Our own classical correction turns the thin slab, with a hole in every cell, into a thick solid with one hole. It treats the hole as a charge in a layered dielectric (after Komsa and Pasquarello, Phys. Rev. Lett. 110, 095505, 2013), whose permittivity is the slab's own answer to a field in r²SCAN. With a hole the bands' fillings are held, with few or no empty bands, so VASP's warnings of too few bands and of their order are expected. The energy is minimised until a step gains under 3 meV, or for at most 16 steps (twice, if those still gain over 30), in PBEsol from the ground state's orbitals, and then in each other functional from the last one's. That aims at the state which grows out of the ground state, though where the hole pulls an empty level down, electrons can drift into it. Charges are Bader's, from critic2, and count the hole's own. They're only a rough guide to a shift, since a hole makes its atom's basin swell, and the border between two atoms of one element moves easily. So a species' gain of Bader electrons overstates what the hole draws from the slab, most of all where its atom is bonded to the surface. A bond here is a distance within about 0.4 Å of the sum of two covalent radii.", "scale": "The calculation gives only differences, so each functional is made to match one measured line of each element, which no shift depends on: Hf 4f7/2 at 14.2 eV from the Fermi level in hafnium (as given by the X-Ray Data Booklet), with HSE06 made to match r²SCAN on HfCl4 gas instead; Br 3d5/2 at 77.36 eV in HBr gas (as given by Beach, 1985); O 1s at 539.9 eV in H2O gas (as given by Ozaki et al., 2016); Si 2p3/2 at 107.1 eV in SiH4 gas (our estimate from the 107.3 eV that Ozaki et al., 2016 give for Si 2p, which we take for the doublet's centre). ", "known_errors": "Our lab check was on OH, water and small molecules on oxides, half of them on TiO₂. r²SCAN missed 14 measured shifts between two lines of one element in one sample by 0.30 eV on average, or 11% of their mean size (HSE06 by 0.31 eV and PBEsol by 0.29 eV), and by 1.1 at most, and had the right sign in 14 of the 14 of 0.2 eV or more. It missed 4 distances between lines of unlike elements by 0.34 eV on average, or 0.16% (HSE06 by 0.26 eV and PBEsol by 0.53 eV), and by 0.5 at most. That met our own marks. It had no case like this one, with such a species on this sort of substrate, so these values' errors may be larger. A transition metal's own line in a compound is less sure: r²SCAN missed 6 measured shifts of Ti, Cr, Fe and Co between gases by 0.45 eV on average, or 18% (HSE06 by 0.30 eV). The scale of Hf is set in a metallic crystal, and carries over to other materials less well. On such scales r²SCAN's binding energies of gases were off from measurements by -0.1 to +0.1 eV for Sn, -1.2 to -0.3 eV for Ti, -1.1 to -0.3 eV for Cr, +0.3 to +0.4 eV for Fe and +0.2 to +0.9 eV for Co (at most 0.3%), and no other element was tested. A distance between such a line and another element's has that error too, and shifts between like compounds should be surer. On the molecules by which we chose the PAW files, r²SCAN's shifts differed on average from those of all-electron PySCF, whose whole core relaxes, by 0.04 eV for Hf (2%; 3 molecules; 0.25 eV in the final-state part alone), 0.08 eV for Br (3%; 4 molecules; 0.01 eV in the final-state part alone), 0.03 eV for O (2%; 8 molecules; 0.05 eV in the final-state part alone) and 0.18 eV for Si (7%; 6 molecules; 0.11 eV in the final-state part alone). In tests on a few insulators and semiconductors, a line moved by 0.03 eV on average and 0.16 at most with the holes twice as far apart, at the same coverage (21 holes, in PBEsol); by 0.03 eV on average and 0.10 at most with a thicker slab (9 holes, in PBEsol); by 0.01 eV on average and 0.08 at most with a finer k-mesh (15 holes, in PBEsol); by 0.03 eV on average and 0.13 at most with a cutoff of 600 eV and exact projectors (9 holes, in r²SCAN). Between our thin slabs of one compound, the distance of the substrate's own lines from each other varies by up to about 0.4 eV (0.7 in SrTiO₃). No shift of a surface species from a free molecule was checked against measurements, and such a one also has the error of the face's vacuum level. The lines are for this coverage, and include the field of the species in the other cells. In three PBEsol tests outside metals, a quarter of the coverage moved a line by 0.14 to 0.37 eV, or 14 to 27% of the species' change to the vacuum level. A line also depends on its structure: bonds 0.02 Å shorter moved one molecule's Hf 4f by 0.22 eV.", "substrate": {"about": "Its own lines are of a hole on one atom near the clean slab's middle, which is only 5 Å under its outermost atoms, moved by their initial-state shifts to the mean of that element's atoms there.", "binding_energy_eV": {"Si 2p3/2": {"r²SCAN": 108.86, "HSE06": 108.91, "PBEsol": 108.59}, "O 1s": {"r²SCAN": 538.2, "HSE06": 538.17, "PBEsol": 538.16}}, "standard_deviation_of_those_atoms'_levels_in_r²SCAN_eV": {"Si": 0.18, "O": 0.16}, "electronic_permittivity_in_the_slab's_middle_in_r²SCAN": 2.3, "change_of_the_vacuum_level_from_the_clean_face's_in_r²SCAN_eV": 0.03}, "lines": [{"line": "Hf 4f7/2", "atom": "Hf1", "which_is": "Hf in Br2Hf, bonded to 2 Br, and to 2 O of the surface", "atoms_like_it_with_itself": 1, "bond_lengths_ang": {"Br": [2.47, 2.49], "surface O": [1.9, 1.92]}, "height_over_the_clean_face's_outermost_heavy_atom_ang": 0.3, "binding_energy_eV": {"r²SCAN": 23.17, "HSE06": 23.19, "PBEsol": 22.77}, "shifts": [{"from": "free HfBr4's Hf bonded to 4 Br", "eV": {"r²SCAN": -0.71, "HSE06": -0.69, "PBEsol": -0.72}, "initial-state_part_in_r²SCAN_eV": -0.49, "final-state_part_in_r²SCAN_eV": -0.22}], "in_r²SCAN": {"bader_charge_without_and_with_the_hole_e": [2.41, 2.45], "species'_gain_of_bader_electrons_with_the_hole": 0.4, "correction_for_the_hole's_images_already_included_eV": 2.42}}, {"line": "Br 3d5/2", "atom": "Br2", "which_is": "Br in Br2Hf, bonded to Hf", "atoms_like_it_with_itself": 2, "bond_lengths_ang": {"Hf": [2.47]}, "height_over_the_clean_face's_outermost_heavy_atom_ang": 2.8, "binding_energy_eV": {"r²SCAN": 75.54, "HSE06": 75.59, "PBEsol": 75.52}, "shifts": [{"from": "free HfBr4's Br bonded to Hf", "eV": {"r²SCAN": -0.64, "HSE06": -0.61, "PBEsol": -0.66}, "initial-state_part_in_r²SCAN_eV": -0.25, "final-state_part_in_r²SCAN_eV": -0.39}], "in_r²SCAN": {"bader_charge_without_and_with_the_hole_e": [-0.58, 0.15], "species'_gain_of_bader_electrons_with_the_hole": 0.17, "range_of_the_like_atoms'_initial-state_shifts_from_this_one_eV": [0.0, 0.15], "correction_for_the_hole's_images_already_included_eV": 2.58}}, {"line": "O 1s", "atom": "O3", "which_is": "surface O bonded to Si, and to Hf of the species", "atoms_like_it_with_itself": 2, "bond_lengths_ang": {"Si": [1.62], "species Hf": [1.9]}, "height_over_the_clean_face's_outermost_heavy_atom_ang": -0.5, "binding_energy_eV": {"r²SCAN": 537.54, "HSE06": 537.54, "PBEsol": 537.56}, "shifts": [{"from": "the substrate's own line", "eV": {"r²SCAN": -0.66, "HSE06": -0.63, "PBEsol": -0.6}, "initial-state_part_in_r²SCAN_eV": -0.13, "final-state_part_in_r²SCAN_eV": -0.53}], "in_r²SCAN": {"bader_charge_without_and_with_the_hole_e": [-1.41, -0.81], "range_of_the_like_atoms'_initial-state_shifts_from_this_one_eV": [0.0, 0.11], "correction_for_the_hole's_images_already_included_eV": 2.34}}], "agreement_of_the_functionals": {"shifts_whose_sign_they_agree_on": 3, "shifts_whose_sign_they_disagree_on": 0, "their_mean_span": "0.05 eV, or 7% of the shifts' mean size"}, "clean_face's_top_atoms'_binding_energies_in_r²SCAN_eV": ["O bonded to H and Si, 0.0 Å deep: 537.80", "O bonded to H and Si, 0.4 Å deep: 538.92", "O bonded to 2 Si, 2.8 Å deep: 538.15"], "structure": {"about": "In Å, with z along the outward normal. The atoms with lines are numbered, and the rest of the species and the slab's nearest atoms follow.", "cell_ang": [[12.048, 0.0, 0.0], [-0.184, 12.041, 0.0], [0.0, 0.0, 23.0]], "atoms": ["Hf1 0.00 0.00 0.00", "Br2 -0.04 0.31 2.45", "O3 1.02 1.38 -0.82", "Br -2.27 -0.02 -1.02", "Si 2.13 2.00 -1.82", "O 0.90 -1.64 -0.44", "O 3.58 1.45 -1.36", "O 1.77 1.48 -3.34", "O 2.22 3.60 -1.76", "H 1.45 4.19 -1.74", "H -5.29 0.47 -0.51", "Si 1.05 -2.65 -1.68"]}, "run_times": ["the ground state of a slab in VASP, in PBEsol and then r²SCAN and then HSE06, with its answer to a field (102 atoms): 912 s on 16 vCPUs (Intel Xeon).", "a core hole of a slab in VASP, in PBEsol and then r²SCAN and then HSE06, 3 runs (102 atoms): 738 to 903 s each on 16 vCPUs (AMD EPYC)."]}